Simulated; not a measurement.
{"material": "Mo₃P on InP(110)", "family": "metallic compounds on III–V and II–VI semiconductors", "design": {"semiconductor": "InP", "face": "(110)", "contact": "Mo3P"}, "name": "Mo₃P on InP(110)", "semiconductor": "InP", "semiconductor_face": "(110)", "contact": "Mo3P", "contact_structure": "relaxed from COD 4333614", "contact_space_group": "I-42m", "spin": "none, so any magnetic order is left out", "terminating_element": null, "segregated_element": null, "method": "Periodic cells of alternating semiconductor and contact, each with two interfaces and its own orientation of the contact, which takes the strain. The learned potential PET-MAD chose each cell's endings and arrangement. Our DFT code then relaxed all but the semiconductor's middle in r²SCAN (PAW, 480 eV). A barrier joins r²SCAN's Fermi level to the bulk's HSE06 band edges through the electrostatic potential in that middle, with spin–orbit coupling in the valence edge. It and the interface energy are means of the cell's two interfaces. The interface energy is against the bulk semiconductor and the strained contact, whose strain energy is the learned potential's, at the chemical potentials given, which are in the middle of any range that is left free, and against the pure element for any added atoms. That with no reservoir has each cell at the potentials that favour it least, of those that the two crystals allow. A relaxation has settled once its forces are under 0.12 eV/Å and the next step promises under 0.03 eV, or once they are under 0.35 eV/Å and two steps have gained under 0.03 eV.", "check_against_measurements": {"summary": "This method failed its comparison with measurements on such contacts. Against 47 published barriers of cleanly laid contacts on III–V crystals, nearly all pure metals and two on an antimony-covered face, it was 0.30 eV off (root mean square), and 0.19 eV too low on average. The difference between two contacts on one crystal was 0.22 eV off, which is worse than the 0.17 eV of predicting none, though the difference between two semiconductors under one metal did beat that. These compounds, the ordered alloys and interface energies are unchecked. So these values are this method's, and aren't known to be a real contact's.", "properties": {}}, "notes": ["every interface is clean and at 0 K; the search lets the outer 3 to 4 Å of each crystal mix, which for a reactive metal can take up most or all of the contact, as that may be only 11 Å thick", "the search is short and can miss the lowest arrangement, and the barriers have no image lowering or band bending", "the k-mesh is shifted to leave out the zone's centre, so states at a band's very edge aren't sampled; a negative barrier means that the Fermi level lies in the band, and its size is rough", "VASP supplied the band edges' small steps from the k-mesh to the true extrema, and the spin–orbit shift"], "caution": "Some of these results are doubtful; see the notes after them.", "electron_barrier_eV": 0.33, "hole_barrier_eV": 1.01, "hse06_band_gap_eV": 1.34, "interface_energy_J_per_m2": 1.0, "interface_energy_with_no_reservoir_J_per_m2": 1.18, "values_are": "means over the cells", "cells_without_a_result": 0, "barrier_standard_error_eV": 0.15, "barrier_standard_error_is": "from the difference between a cell's two interfaces", "chemical_potentials_against_the_elements_eV": {"In": -0.38, "P": -0.38, "Mo": -0.35}, "cells": [{"contact_face": "(110)", "contact_strains_percent": [0.1, -1.6], "area_angstrom2": 98.6, "formula": "In53Mo59P78", "electron_barrier_eV": 0.26, "hole_barrier_eV": 1.08, "interface_energy_J_per_m2": 0.96, "rough_electron_barriers_at_the_semiconductors_upper_and_lower_faces_from_the_field_in_its_middle_eV": [0.46, 0.05], "k_mesh": [4, 2, 1], "largest_force_eV_per_angstrom": 0.022, "relaxation_settled": true, "thickest_mixed_layer_angstrom": 0.6, "contact_atoms": 83, "contact_atoms_over_3.6_angstrom_from_the_semiconductors": 47, "structure_from_the_learned_potential": {"lattice_angstrom": [[4.174, 5.904, 0.0], [-12.523, 5.904, 0.0], [-2.776, -1.768, 39.909]], "species": ["Mo", "Mo", "Mo", "Mo", "Mo", "Mo", "Mo", "Mo", "Mo", "Mo", "Mo", "Mo", "Mo", "Mo", "Mo", "Mo", "Mo", "Mo", "P", "P", "P", "P", "P", "P", "P", "Mo", "Mo", "P", "P", "In", "P", "In", "P", "P", "In", "In", "In", "In", "P", "P", "P", "In", "P", "In", "P", "P", "In", "In", "In", "P", "P", "In", "In", "In", "In", "In", "P", "P", "P", "P", "In", "In", "In", "In", "P", "P", "P", "P", "In", "In", "In", "In", "P", "P", "P", "P", "In", "In", "In", "In", "P", "P", "P", "P", "In", "In", "In", "In", "P", "P", "P", "P", "In", "In", "In", "In", "P", "P", "P", "P", "P", "P", "In", "In", "P", "In", "In", "P", "In", "In", "P", "P", "In", "In", "P", "P", "P", "P", "In", "In", "P", "P", "In", "In", "In", "In", "In", "In", "P", "In", "P", "P", "P", "Mo", "Mo", "Mo", "P", "P", "P", "P", "P", "P", "Mo", "Mo", "Mo", "Mo", "Mo", "Mo", "Mo", "Mo", "Mo", "Mo", "Mo", "Mo", "Mo", "Mo", "Mo", "Mo", "Mo", "Mo", "P", "P", "P", "P", "P", "P", "Mo", "Mo", "Mo", "Mo", "Mo", "Mo", "Mo", "Mo", "Mo", "Mo", "Mo", "Mo", "Mo", "Mo", "Mo", "Mo", "Mo", "Mo", "P", "P", "P", "P", "P", "P"], "cartesian_positions_angstrom": [[-2.612, 7.195, -16.541], [-5.574, 8.015, -16.515], [-9.559, 5.232, -16.497], [-2.832, 4.059, -16.38], [-0.019, 0.182, -16.359], [0.186, 3.241, -16.329], [-9.609, 9.494, -16.243], [-6.838, 5.572, -16.204], [0.153, 7.464, -16.035], [-8.032, 7.539, -14.915], [-5.441, 3.62, -14.822], [1.654, 5.364, -14.628], [-6.985, 10.007, -14.502], [-1.22, 5.201, -14.464], [-4.017, 9.164, -14.515], [-4.227, 6.098, -14.47], [-1.56, 2.104, -14.264], [-10.81, 7.348, -14.288], [-2.18, 7.384, -14.207], [-9.08, 5.521, -14.073], [3.923, 5.887, -13.925], [-3.262, 3.86, -13.89], [0.396, 3.455, -13.841], [-9.377, 9.351, -13.824], [-5.926, 7.908, -13.578], [-6.775, 5.615, -13.331], [0.039, 7.518, -13.216], [-6.668, 3.419, -12.594], [-2.098, 1.62, -11.775], [0.073, 5.285, -11.708], [-10.592, 7.238, -11.641], [-3.853, 6.083, -11.623], [-6.148, 7.303, -11.43], [-1.742, 7.702, -11.343], [3.997, 5.86, -11.279], [-8.557, 5.83, -11.226], [-2.125, 2.955, -9.562], [-10.491, 8.713, -9.532], [-4.043, 4.617, -9.462], [0.019, 4.355, -9.392], [-8.444, 10.214, -9.317], [-6.335, 8.808, -9.334], [-8.384, 4.336, -9.232], [-6.11, 3.154, -9.213], [-2.082, 1.523, -7.395], [-10.477, 7.367, -7.344], [0.049, 5.911, -7.31], [4.131, 5.899, -7.285], [-4.107, 5.945, -7.287], [-2.016, 7.405, -7.283], [-6.267, 7.327, -7.277], [-8.395, 5.919, -7.244], [-6.262, 8.855, -5.218], [-6.262, 2.952, -5.218], [-10.436, 8.855, -5.218], [-2.087, 2.952, -5.218], [-8.349, 4.428, -5.218], [-4.174, 4.428, -5.218], [-8.349, 10.331, -5.218], [0.0, 4.428, -5.218], [-8.349, 5.904, -3.131], [-4.174, 5.904, -3.131], [-12.524, 5.904, -3.131], [0.0, 5.904, -3.131], [-6.262, 7.38, -3.131], [-2.087, 7.38, -3.131], [-10.436, 7.38, -3.131], [-2.087, 1.476, -3.131], [-6.262, 8.855, -1.044], [-6.262, 2.952, -1.044], [-10.436, 8.855, -1.044], [-2.087, 2.952, -1.044], [-8.349, 4.428, -1.044], [-4.174, 4.428, -1.044], [-8.349, 10.331, -1.044], [0.0, 4.428, -1.044], [-8.349, 5.904, 1.044], [-4.174, 5.904, 1.044], [-12.524, 5.904, 1.044], [0.0, 5.904, 1.044], [-6.262, 7.38, 1.044], [-2.087, 7.38, 1.044], [-10.436, 7.38, 1.044], [-2.087, 1.476, 1.044], [-6.262, 8.855, 3.131], [-6.262, 2.952, 3.131], [-10.436, 8.855, 3.131], [-2.087, 2.952, 3.131], [-8.349, 4.428, 3.131], [-4.174, 4.428, 3.131], [-8.349, 10.331, 3.131], [0.0, 4.428, 3.131], [-8.349, 5.904, 5.218], [-4.174, 5.904, 5.218], [-12.524, 5.904, 5.218], [0.0, 5.904, 5.218], [-6.262, 7.38, 5.218], [-2.087, 7.38, 5.218], [-10.436, 7.38, 5.218], [-2.087, 1.476, 5.218], [-4.196, 4.39, 7.259], [0.004, 4.384, 7.279], [-2.097, 2.939, 7.295], [-2.122, 8.851, 7.302], [-8.371, 4.439, 7.307], [-6.278, 8.861, 7.308], [-10.409, 8.848, 7.343], [-8.336, 10.368, 7.35], [-4.208, 5.896, 9.292], [-0.053, 5.85, 9.352], [-2.125, 7.346, 9.356], [-2.125, 1.424, 9.357], [-8.344, 5.896, 9.401], [0.047, 0.092, 9.422], [-6.272, 7.388, 9.414], [-10.389, 7.472, 9.541], [-4.292, 4.309, 11.29], [-8.245, 4.334, 11.434], [-2.152, 2.915, 11.433], [-6.268, 8.898, 11.488], [-0.115, 4.46, 11.502], [-8.293, 10.449, 11.535], [2.077, 3.156, 11.65], [-2.046, 8.521, 11.669], [-4.383, 5.863, 13.24], [-0.78, 6.28, 13.27], [-8.514, 5.983, 13.372], [2.079, 6.795, 13.605], [-6.318, 7.511, 13.716], [-7.542, 11.353, 13.869], [-10.35, 7.822, 13.897], [-2.072, 3.639, 14.669], [-3.331, 8.386, 14.673], [-5.431, 9.492, 15.24], [0.089, 1.971, 15.291], [-2.642, 5.891, 15.365], [1.047, 4.076, 15.974], [-7.771, 9.541, 15.991], [-4.98, 5.601, 16.047], [-8.792, 5.796, 16.081], [-1.666, 7.918, 16.214], [-2.083, 1.786, 16.306], [-9.784, 8.172, 16.359], [-6.771, 7.297, 16.396], [0.087, 6.297, 16.5], [3.015, 5.448, 16.475], [-6.973, 4.189, 16.506], [-3.878, 3.47, 16.547], [-1.144, 3.941, 16.964], [-11.031, 5.703, 16.885], [-4.107, 7.662, 16.971], [0.145, 1.847, 18.136], [-5.421, 9.7, 18.122], [-2.641, 5.788, 18.246], [1.416, 4.29, 18.469], [-8.168, 9.322, 18.438], [-5.362, 5.399, 18.506], [-8.353, 6.266, 18.467], [-1.39, 8.21, 18.594], [-2.604, 1.473, 18.624], [-3.59, 3.712, 18.981], [3.391, 5.671, 18.91], [-6.372, 7.64, 18.878], [-0.364, 5.94, 18.964], [-10.123, 7.956, 18.91], [-7.34, 4.017, 18.936], [-1.228, 3.778, 19.784], [-10.976, 5.755, 19.648], [-4.037, 7.737, 19.731], [-3.765, 5.169, 21.005], [-0.988, 1.24, 20.977], [-6.565, 9.121, 20.925], [0.873, 5.518, 21.033], [-8.868, 7.499, 20.964], [-6.08, 3.547, 20.995], [-1.707, 6.618, 21.029], [1.078, 2.719, 20.976], [-8.678, 4.671, 20.954], [-3.585, 2.358, 21.043], [-9.169, 10.242, 20.945], [-6.385, 6.302, 20.925], [-1.254, 3.807, 22.389], [-11.0, 5.768, 22.237], [-4.029, 7.719, 22.255], [-0.381, 5.992, 23.104], [-10.108, 7.954, 23.024], [-7.344, 4.01, 23.012], [-3.613, 3.679, 23.056], [3.306, 5.668, 22.996], [-6.412, 7.652, 22.948]]}, "structure_relaxed_in_r2scan": {"lattice_angstrom": [[4.174, 5.904, 0.0], [-12.523, 5.904, 0.0], [-2.812, -1.75, 39.984]], "species": ["Mo", "Mo", "Mo", "Mo", "Mo", "Mo", "Mo", "Mo", "Mo", "Mo", "Mo", "Mo", "Mo", "Mo", "Mo", "Mo", "Mo", "Mo", "P", "P", "P", "P", "P", "P", "P", "Mo", "Mo", "P", "P", "In", "P", "In", "P", "P", "In", "In", "In", "In", "P", "P", "P", "In", "P", "In", "P", "P", "In", "In", "In", "P", "P", "In", "In", "In", "In", "In", "P", "P", "P", "P", "In", "In", "In", "In", "P", "P", "P", "P", "In", "In", "In", "In", "P", "P", "P", "P", "In", "In", "In", "In", "P", "P", "P", "P", "In", "In", "In", "In", "P", "P", "P", "P", "In", "In", "In", "In", "P", "P", "P", "P", "P", "P", "In", "In", "P", "In", "In", "P", "In", "In", "P", "P", "In", "In", "P", "P", "P", "P", "In", "In", "P", "P", "In", "In", "In", "In", "In", "In", "P", "In", "P", "P", "P", "Mo", "Mo", "Mo", "P", "P", "P", "P", "P", "P", "Mo", "Mo", "Mo", "Mo", "Mo", "Mo", "Mo", "Mo", "Mo", "Mo", "Mo", "Mo", "Mo", "Mo", "Mo", "Mo", "Mo", "Mo", "P", "P", "P", "P", "P", "P", "Mo", "Mo", "Mo", "Mo", "Mo", "Mo", "Mo", "Mo", "Mo", "Mo", "Mo", "Mo", "Mo", "Mo", "Mo", "Mo", "Mo", "Mo", "P", "P", "P", "P", "P", "P"], "cartesian_positions_angstrom": [[-2.561, 7.146, -16.553], [-5.542, 7.958, -16.524], [-9.519, 5.192, -16.509], [-2.801, 4.026, -16.384], [-0.005, 0.125, -16.381], [0.219, 3.208, -16.347], [-9.563, 9.454, -16.274], [-6.816, 5.536, -16.261], [0.184, 7.453, -16.026], [-8.033, 7.436, -14.958], [-5.427, 3.591, -14.829], [1.7, 5.363, -14.668], [-6.988, 9.964, -14.501], [-1.158, 5.198, -14.467], [-3.998, 9.124, -14.553], [-4.194, 6.076, -14.454], [-1.554, 2.125, -14.28], [-10.798, 7.343, -14.321], [-2.195, 7.352, -14.23], [-9.119, 5.463, -14.061], [3.942, 5.892, -13.936], [-3.227, 3.876, -13.941], [0.441, 3.458, -13.904], [-9.35, 9.308, -13.845], [-5.917, 7.876, -13.702], [-6.768, 5.607, -13.365], [0.037, 7.503, -13.268], [-6.705, 3.395, -12.614], [-2.13, 1.6, -11.78], [0.102, 5.322, -11.695], [-10.58, 7.301, -11.641], [-3.949, 6.022, -11.615], [-6.174, 7.332, -11.468], [-1.806, 7.669, -11.37], [4.043, 5.899, -11.28], [-8.508, 5.9, -11.228], [-2.154, 2.935, -9.555], [-10.504, 8.744, -9.517], [-4.078, 4.599, -9.447], [-0.017, 4.364, -9.391], [-8.443, 10.232, -9.323], [-6.334, 8.818, -9.357], [-8.392, 4.352, -9.257], [-6.139, 3.131, -9.246], [-2.091, 1.518, -7.381], [-10.479, 7.375, -7.341], [0.031, 5.912, -7.313], [4.132, 5.899, -7.292], [-4.123, 5.942, -7.292], [-2.035, 7.411, -7.289], [-6.275, 7.34, -7.288], [-8.398, 5.916, -7.256], [-6.262, 8.855, -5.218], [-6.262, 2.952, -5.218], [-10.436, 8.855, -5.218], [-2.087, 2.952, -5.218], [-8.349, 4.428, -5.218], [-4.174, 4.428, -5.218], [-8.349, 10.331, -5.218], [0.0, 4.428, -5.218], [-8.349, 5.904, -3.131], [-4.174, 5.904, -3.131], [-12.524, 5.904, -3.131], [0.0, 5.904, -3.131], [-6.262, 7.38, -3.131], [-2.087, 7.38, -3.131], [-10.436, 7.38, -3.131], [-2.087, 1.476, -3.131], [-6.262, 8.855, -1.044], [-6.262, 2.952, -1.044], [-10.436, 8.855, -1.044], [-2.087, 2.952, -1.044], [-8.349, 4.428, -1.044], [-4.174, 4.428, -1.044], [-8.349, 10.331, -1.044], [0.0, 4.428, -1.044], [-8.349, 5.904, 1.044], [-4.174, 5.904, 1.044], [-12.524, 5.904, 1.044], [0.0, 5.904, 1.044], [-6.262, 7.38, 1.044], [-2.087, 7.38, 1.044], [-10.436, 7.38, 1.044], [-2.087, 1.476, 1.044], [-6.262, 8.855, 3.131], [-6.262, 2.952, 3.131], [-10.436, 8.855, 3.131], [-2.087, 2.952, 3.131], [-8.349, 4.428, 3.131], [-4.174, 4.428, 3.131], [-8.349, 10.331, 3.131], [0.0, 4.428, 3.131], [-8.349, 5.904, 5.218], [-4.174, 5.904, 5.218], [-12.524, 5.904, 5.218], [0.0, 5.904, 5.218], [-6.262, 7.38, 5.218], [-2.087, 7.38, 5.218], [-10.436, 7.38, 5.218], [-2.087, 1.476, 5.218], [-4.184, 4.405, 7.258], [0.012, 4.391, 7.284], [-2.089, 2.945, 7.297], [-2.109, 8.859, 7.305], [-8.368, 4.439, 7.293], [-6.278, 8.86, 7.315], [-10.404, 8.84, 7.36], [-8.336, 10.371, 7.349], [-4.183, 5.919, 9.296], [-0.058, 5.851, 9.37], [-2.104, 7.372, 9.35], [-2.119, 1.421, 9.339], [-8.34, 5.875, 9.406], [0.049, 0.078, 9.443], [-6.275, 7.381, 9.408], [-10.386, 7.465, 9.552], [-4.246, 4.352, 11.305], [-8.224, 4.295, 11.411], [-2.123, 2.929, 11.397], [-6.274, 8.889, 11.491], [-0.108, 4.494, 11.548], [-8.298, 10.459, 11.583], [2.071, 3.15, 11.655], [-1.971, 8.526, 11.69], [-4.382, 5.879, 13.276], [-0.84, 6.298, 13.343], [-8.535, 5.9, 13.382], [2.05, 6.887, 13.65], [-6.352, 7.513, 13.736], [-7.506, 11.352, 13.89], [-10.391, 7.83, 13.931], [-2.098, 3.65, 14.76], [-3.357, 8.384, 14.726], [-5.438, 9.561, 15.307], [0.117, 1.942, 15.411], [-2.693, 5.881, 15.449], [1.066, 4.085, 16.033], [-7.771, 9.528, 16.059], [-5.018, 5.553, 16.092], [-8.771, 5.821, 16.09], [-1.66, 7.943, 16.22], [-2.077, 1.792, 16.383], [-9.767, 8.18, 16.395], [-6.773, 7.272, 16.419], [0.104, 6.307, 16.457], [3.032, 5.451, 16.518], [-6.967, 4.184, 16.597], [-3.884, 3.435, 16.653], [-1.115, 3.976, 17.045], [-11.019, 5.689, 16.883], [-4.126, 7.617, 17.023], [0.139, 1.838, 18.196], [-5.428, 9.71, 18.198], [-2.668, 5.747, 18.35], [1.424, 4.268, 18.527], [-8.135, 9.321, 18.474], [-5.348, 5.378, 18.56], [-8.357, 6.248, 18.488], [-1.409, 8.148, 18.63], [-2.595, 1.419, 18.669], [-3.618, 3.639, 19.067], [3.392, 5.639, 18.963], [-6.358, 7.613, 18.916], [-0.357, 5.917, 18.993], [-10.09, 7.939, 18.926], [-7.31, 4.008, 18.992], [-1.241, 3.769, 19.832], [-10.983, 5.774, 19.706], [-4.035, 7.732, 19.797], [-3.774, 5.136, 21.066], [-0.993, 1.223, 21.04], [-6.563, 9.098, 20.965], [0.894, 5.486, 21.087], [-8.86, 7.472, 21.02], [-6.07, 3.53, 21.061], [-1.694, 6.569, 21.091], [1.094, 2.66, 20.994], [-8.678, 4.634, 20.998], [-3.616, 2.32, 21.129], [-9.16, 10.201, 20.995], [-6.403, 6.276, 20.959], [-1.262, 3.798, 22.429], [-11.023, 5.769, 22.27], [-4.055, 7.728, 22.324], [-0.371, 5.976, 23.168], [-10.085, 7.953, 23.094], [-7.327, 4.011, 23.068], [-3.626, 3.664, 23.129], [3.301, 5.626, 23.052], [-6.442, 7.61, 22.982]]}}, {"contact_face": "(110)", "contact_strains_percent": [0.1, -1.6], "area_angstrom2": 98.6, "formula": "In52Mo59P78", "electron_barrier_eV": 0.39, "hole_barrier_eV": 0.94, "interface_energy_J_per_m2": 1.03, "rough_electron_barriers_at_the_semiconductors_upper_and_lower_faces_from_the_field_in_its_middle_eV": [0.18, 0.61], "k_mesh": [4, 2, 1], "largest_force_eV_per_angstrom": 0.066, "relaxation_settled": true, "thickest_mixed_layer_angstrom": 0.0, "contact_atoms": 83, "contact_atoms_over_3.6_angstrom_from_the_semiconductors": 51, "structure_from_the_learned_potential": {"lattice_angstrom": [[4.174, 5.904, 0.0], [-12.523, 5.904, 0.0], [5.935, -2.15, 39.985]], "species": ["Mo", "Mo", "Mo", "Mo", "Mo", "Mo", "Mo", "Mo", "Mo", "Mo", "Mo", "Mo", "Mo", "Mo", "Mo", "Mo", "Mo", "Mo", "P", "P", "P", "P", "P", "P", "Mo", "Mo", "P", "In", "P", "P", "In", "In", "P", "P", "In", "In", "In", "P", "P", "In", "P", "In", "P", "P", "P", "In", "In", "In", "P", "In", "P", "In", "In", "In", "In", "P", "P", "P", "P", "In", "In", "In", "In", "P", "P", "P", "P", "In", "In", "In", "In", "P", "P", "P", "P", "In", "In", "In", "In", "P", "P", "P", "P", "In", "In", "In", "In", "P", "P", "P", "P", "In", "In", "In", "In", "P", "P", "P", "P", "In", "P", "P", "In", "P", "P", "In", "In", "P", "In", "In", "P", "In", "In", "P", "P", "In", "P", "P", "In", "P", "P", "In", "In", "In", "In", "P", "P", "In", "In", "P", "P", "P", "Mo", "Mo", "Mo", "P", "P", "P", "P", "P", "P", "Mo", "Mo", "Mo", "Mo", "Mo", "Mo", "Mo", "Mo", "Mo", "Mo", "Mo", "Mo", "Mo", "Mo", "Mo", "Mo", "Mo", "Mo", "P", "P", "P", "P", "P", "P", "Mo", "Mo", "Mo", "Mo", "Mo", "Mo", "Mo", "Mo", "Mo", "Mo", "Mo", "Mo", "Mo", "Mo", "Mo", "Mo", "Mo", "Mo", "P", "P", "P", "P", "P", "P"], "cartesian_positions_angstrom": [[-11.056, 6.918, -16.434], [-4.239, 5.825, -16.393], [-1.264, 4.982, -16.412], [-1.49, 1.842, -16.385], [-7.054, 9.745, -16.363], [-4.072, 8.906, -16.306], [-6.948, 5.428, -16.012], [-0.034, 7.388, -16.029], [-9.796, 9.383, -16.028], [-8.406, 7.368, -14.891], [-5.645, 3.424, -14.735], [1.356, 5.516, -14.648], [0.101, 3.008, -14.472], [-2.806, 3.752, -14.425], [-9.634, 4.97, -14.373], [4.038, 5.807, -14.379], [-5.709, 7.815, -14.265], [-2.722, 6.991, -14.211], [-4.85, 5.591, -14.11], [-10.666, 7.212, -13.995], [-0.956, 5.256, -13.958], [-7.57, 9.456, -13.912], [-3.723, 9.288, -13.878], [-1.796, 1.639, -13.545], [-9.899, 9.284, -13.182], [-0.103, 7.417, -13.116], [-4.423, 3.863, -12.623], [-8.385, 5.923, -11.8], [-6.181, 7.35, -11.716], [-2.103, 7.194, -11.675], [0.809, 4.957, -11.667], [-12.442, 5.993, -11.54], [-10.346, 7.658, -11.346], [-2.313, 1.445, -11.339], [-4.212, 5.887, -11.045], [-6.25, 8.874, -9.605], [-2.178, 8.81, -9.606], [-8.356, 4.486, -9.573], [-8.306, 10.393, -9.424], [-2.106, 3.0, -9.318], [0.017, 4.377, -9.309], [-10.366, 8.883, -9.154], [-4.25, 4.316, -9.106], [-6.276, 7.451, -7.398], [-2.126, 7.427, -7.375], [-8.277, 5.842, -7.373], [-8.308, 11.804, -7.299], [-0.037, 5.958, -7.296], [-2.066, 1.447, -7.285], [-4.213, 5.979, -7.204], [-10.366, 7.306, -7.205], [-6.262, 8.855, -5.218], [-6.262, 2.952, -5.218], [-10.436, 8.855, -5.218], [-2.087, 2.952, -5.218], [-8.349, 4.428, -5.218], [-4.174, 4.428, -5.218], [-8.349, 10.331, -5.218], [0.0, 4.428, -5.218], [-8.349, 5.904, -3.131], [-4.174, 5.904, -3.131], [-12.524, 5.904, -3.131], [0.0, 5.904, -3.131], [-6.262, 7.38, -3.131], [-2.087, 7.38, -3.131], [-10.436, 7.38, -3.131], [-2.087, 1.476, -3.131], [-6.262, 8.855, -1.044], [-6.262, 2.952, -1.044], [-10.436, 8.855, -1.044], [-2.087, 2.952, -1.044], [-8.349, 4.428, -1.044], [-4.174, 4.428, -1.044], [-8.349, 10.331, -1.044], [0.0, 4.428, -1.044], [-8.349, 5.904, 1.044], [-4.174, 5.904, 1.044], [-12.524, 5.904, 1.044], [0.0, 5.904, 1.044], [-6.262, 7.38, 1.044], [-2.087, 7.38, 1.044], [-10.436, 7.38, 1.044], [-2.087, 1.476, 1.044], [-6.262, 8.855, 3.131], [-6.262, 2.952, 3.131], [-10.436, 8.855, 3.131], [-2.087, 2.952, 3.131], [-8.349, 4.428, 3.131], [-4.174, 4.428, 3.131], [-8.349, 10.331, 3.131], [0.0, 4.428, 3.131], [-8.349, 5.904, 5.218], [-4.174, 5.904, 5.218], [-12.524, 5.904, 5.218], [0.0, 5.904, 5.218], [-6.262, 7.38, 5.218], [-2.087, 7.38, 5.218], [-10.436, 7.38, 5.218], [-2.087, 1.476, 5.218], [-2.095, 8.864, 7.255], [-8.365, 4.426, 7.276], [-4.185, 4.409, 7.278], [-2.068, 2.96, 7.287], [0.016, 4.437, 7.33], [-8.356, 10.316, 7.327], [-6.277, 8.845, 7.333], [-10.455, 8.836, 7.349], [-2.064, 7.25, 9.23], [-8.422, 5.993, 9.274], [-4.248, 5.943, 9.298], [-2.022, 1.471, 9.361], [0.094, 5.869, 9.452], [-8.332, 11.741, 9.448], [-6.312, 7.427, 9.509], [-10.499, 7.431, 9.541], [-2.225, 8.817, 11.163], [-8.439, 4.386, 11.21], [-4.199, 4.271, 11.233], [-1.949, 3.035, 11.358], [-8.415, 10.32, 11.615], [0.077, 4.565, 11.678], [-6.327, 8.859, 11.729], [-10.476, 8.775, 11.806], [-4.208, 5.609, 13.276], [-8.081, 5.708, 13.322], [-2.174, 7.51, 13.368], [-2.027, 1.889, 13.58], [3.862, 5.914, 13.724], [0.08, 6.144, 13.864], [-6.087, 7.328, 13.923], [-10.041, 7.227, 14.025], [-3.03, 9.303, 14.364], [-3.898, 7.315, 15.411], [-1.218, 3.284, 15.523], [-10.838, 5.407, 15.555], [-4.704, 5.04, 16.103], [1.172, 3.434, 16.157], [-7.492, 9.093, 16.146], [-8.492, 5.384, 16.256], [-1.565, 7.313, 16.298], [-1.968, 1.156, 16.305], [-6.468, 6.824, 16.514], [-9.513, 7.68, 16.536], [0.236, 5.624, 16.666], [3.266, 4.835, 16.646], [-6.654, 3.645, 16.695], [-3.711, 2.833, 16.768], [-2.49, 5.237, 17.006], [0.315, 1.361, 17.018], [-5.255, 9.226, 17.039], [-3.823, 7.243, 18.305], [-1.06, 3.298, 18.371], [-10.783, 5.286, 18.356], [-7.864, 8.725, 18.605], [1.668, 3.652, 18.633], [-8.049, 5.649, 18.641], [-5.082, 4.791, 18.685], [-1.121, 7.576, 18.718], [1.875, 6.74, 18.72], [-3.319, 3.081, 19.137], [-6.093, 7.042, 19.032], [-8.883, 10.95, 19.088], [-0.082, 5.349, 19.133], [-7.057, 3.402, 19.146], [-9.812, 7.353, 19.093], [-2.441, 5.258, 19.824], [-5.239, 9.214, 19.833], [0.348, 1.335, 19.824], [-4.576, 3.533, 21.143], [-7.354, 7.483, 21.102], [2.396, 5.5, 21.154], [-1.978, 2.422, 21.184], [-4.775, 6.368, 21.115], [-7.555, 10.31, 21.13], [-0.096, 6.693, 21.164], [-7.083, 4.741, 21.144], [-9.836, 8.664, 21.138], [0.08, 3.878, 21.175], [-2.712, 7.808, 21.149], [-9.667, 5.856, 21.131], [-2.464, 5.281, 22.415], [-5.235, 9.201, 22.43], [0.334, 1.342, 22.42], [-3.308, 3.099, 23.214], [-6.107, 7.015, 23.138], [-8.893, 10.986, 23.213], [-0.105, 5.374, 23.199], [-7.076, 3.375, 23.17], [-9.836, 7.315, 23.182]]}, "structure_relaxed_in_r2scan": {"lattice_angstrom": [[4.174, 5.904, 0.0], [-12.523, 5.904, 0.0], [5.939, -2.196, 40.028]], "species": ["Mo", "Mo", "Mo", "Mo", "Mo", "Mo", "Mo", "Mo", "Mo", "Mo", "Mo", "Mo", "Mo", "Mo", "Mo", "Mo", "Mo", "Mo", "P", "P", "P", "P", "P", "P", "Mo", "Mo", "P", "In", "P", "P", "In", "In", "P", "P", "In", "In", "In", "P", "P", "In", "P", "In", "P", "P", "P", "In", "In", "In", "P", "In", "P", "In", "In", "In", "In", "P", "P", "P", "P", "In", "In", "In", "In", "P", "P", "P", "P", "In", "In", "In", "In", "P", "P", "P", "P", "In", "In", "In", "In", "P", "P", "P", "P", "In", "In", "In", "In", "P", "P", "P", "P", "In", "In", "In", "In", "P", "P", "P", "P", "In", "P", "P", "In", "P", "P", "In", "In", "P", "In", "In", "P", "In", "In", "P", "P", "In", "P", "P", "In", "P", "P", "In", "In", "In", "In", "P", "P", "In", "In", "P", "P", "P", "Mo", "Mo", "Mo", "P", "P", "P", "P", "P", "P", "Mo", "Mo", "Mo", "Mo", "Mo", "Mo", "Mo", "Mo", "Mo", "Mo", "Mo", "Mo", "Mo", "Mo", "Mo", "Mo", "Mo", "Mo", "P", "P", "P", "P", "P", "P", "Mo", "Mo", "Mo", "Mo", "Mo", "Mo", "Mo", "Mo", "Mo", "Mo", "Mo", "Mo", "Mo", "Mo", "Mo", "Mo", "Mo", "Mo", "P", "P", "P", "P", "P", "P"], "cartesian_positions_angstrom": [[-11.03, 6.983, -16.427], [-4.227, 5.917, -16.442], [-1.262, 5.032, -16.454], [-1.483, 1.87, -16.381], [-7.062, 9.775, -16.35], [-4.08, 8.945, -16.3], [-6.889, 5.455, -15.97], [0.035, 7.431, -16.113], [-9.78, 9.409, -16.08], [-8.457, 7.409, -14.924], [-5.67, 3.274, -14.793], [1.35, 5.563, -14.69], [0.098, 3.062, -14.468], [-2.844, 3.844, -14.47], [-9.583, 5.009, -14.371], [4.083, 5.792, -14.365], [-5.703, 7.754, -14.223], [-2.769, 7.034, -14.224], [-4.92, 5.511, -14.197], [-10.689, 7.233, -13.982], [-0.969, 5.293, -13.996], [-7.515, 9.447, -13.915], [-3.788, 9.257, -13.839], [-1.812, 1.677, -13.773], [-9.91, 9.37, -13.281], [-0.066, 7.436, -13.151], [-4.514, 3.87, -12.652], [-8.437, 5.946, -11.785], [-6.193, 7.351, -11.7], [-2.057, 7.135, -11.668], [0.765, 4.925, -11.674], [-12.556, 6.029, -11.516], [-10.363, 7.704, -11.38], [-2.375, 1.433, -11.364], [-4.22, 5.899, -11.035], [-6.253, 8.896, -9.598], [-2.172, 8.794, -9.622], [-8.344, 4.486, -9.583], [-8.312, 10.421, -9.411], [-2.138, 2.934, -9.318], [-0.024, 4.352, -9.327], [-10.376, 8.903, -9.162], [-4.249, 4.314, -9.112], [-6.279, 7.458, -7.398], [-2.124, 7.428, -7.379], [-8.272, 5.838, -7.384], [-8.307, 11.817, -7.293], [-0.049, 5.938, -7.317], [-2.081, 1.431, -7.263], [-4.212, 5.982, -7.212], [-10.36, 7.316, -7.216], [-6.262, 8.855, -5.218], [-6.262, 2.952, -5.218], [-10.436, 8.855, -5.218], [-2.087, 2.952, -5.218], [-8.349, 4.428, -5.218], [-4.174, 4.428, -5.218], [-8.349, 10.331, -5.218], [0.0, 4.428, -5.218], [-8.349, 5.904, -3.131], [-4.174, 5.904, -3.131], [-12.524, 5.904, -3.131], [0.0, 5.904, -3.131], [-6.262, 7.38, -3.131], [-2.087, 7.38, -3.131], [-10.436, 7.38, -3.131], [-2.087, 1.476, -3.131], [-6.262, 8.855, -1.044], [-6.262, 2.952, -1.044], [-10.436, 8.855, -1.044], [-2.087, 2.952, -1.044], [-8.349, 4.428, -1.044], [-4.174, 4.428, -1.044], [-8.349, 10.331, -1.044], [0.0, 4.428, -1.044], [-8.349, 5.904, 1.044], [-4.174, 5.904, 1.044], [-12.524, 5.904, 1.044], [0.0, 5.904, 1.044], [-6.262, 7.38, 1.044], [-2.087, 7.38, 1.044], [-10.436, 7.38, 1.044], [-2.087, 1.476, 1.044], [-6.262, 8.855, 3.131], [-6.262, 2.952, 3.131], [-10.436, 8.855, 3.131], [-2.087, 2.952, 3.131], [-8.349, 4.428, 3.131], [-4.174, 4.428, 3.131], [-8.349, 10.331, 3.131], [0.0, 4.428, 3.131], [-8.349, 5.904, 5.218], [-4.174, 5.904, 5.218], [-12.524, 5.904, 5.218], [0.0, 5.904, 5.218], [-6.262, 7.38, 5.218], [-2.087, 7.38, 5.218], [-10.436, 7.38, 5.218], [-2.087, 1.476, 5.218], [-2.095, 8.864, 7.261], [-8.366, 4.426, 7.278], [-4.184, 4.415, 7.283], [-2.067, 2.958, 7.293], [0.017, 4.438, 7.322], [-8.359, 10.321, 7.331], [-6.28, 8.84, 7.349], [-10.455, 8.83, 7.358], [-2.074, 7.255, 9.236], [-8.41, 5.984, 9.284], [-4.258, 5.939, 9.318], [-2.022, 1.482, 9.373], [0.092, 5.878, 9.439], [-8.337, 11.736, 9.462], [-6.316, 7.44, 9.532], [-10.493, 7.423, 9.544], [-2.222, 8.799, 11.189], [-8.431, 4.389, 11.232], [-4.209, 4.266, 11.249], [-1.946, 3.043, 11.374], [-8.423, 10.352, 11.652], [0.088, 4.568, 11.64], [-6.33, 8.872, 11.77], [-10.467, 8.773, 11.801], [-4.214, 5.648, 13.278], [-8.081, 5.706, 13.356], [-2.198, 7.474, 13.377], [-2.089, 1.947, 13.624], [3.866, 5.975, 13.765], [0.039, 6.073, 13.842], [-6.106, 7.329, 13.945], [-10.072, 7.239, 14.064], [-3.033, 9.288, 14.374], [-3.912, 7.327, 15.462], [-1.147, 3.292, 15.577], [-10.842, 5.39, 15.59], [-4.686, 5.033, 16.176], [1.261, 3.436, 16.154], [-7.49, 9.056, 16.189], [-8.468, 5.359, 16.24], [-1.548, 7.282, 16.344], [-1.949, 1.133, 16.353], [-6.484, 6.797, 16.54], [-9.504, 7.673, 16.545], [0.273, 5.6, 16.655], [3.313, 4.842, 16.684], [-6.611, 3.622, 16.695], [-3.691, 2.792, 16.781], [-2.484, 5.218, 17.027], [0.327, 1.388, 17.073], [-5.235, 9.227, 17.085], [-3.795, 7.227, 18.33], [-1.055, 3.295, 18.401], [-10.757, 5.288, 18.365], [-7.84, 8.718, 18.611], [1.678, 3.653, 18.615], [-8.026, 5.625, 18.642], [-5.057, 4.797, 18.685], [-1.116, 7.57, 18.73], [1.896, 6.741, 18.729], [-3.331, 3.058, 19.151], [-6.086, 7.027, 19.054], [-8.875, 10.944, 19.122], [-0.049, 5.356, 19.15], [-7.028, 3.409, 19.148], [-9.788, 7.359, 19.088], [-2.413, 5.227, 19.852], [-5.208, 9.182, 19.843], [0.367, 1.334, 19.866], [-4.561, 3.542, 21.184], [-7.351, 7.456, 21.122], [2.389, 5.504, 21.181], [-1.991, 2.422, 21.22], [-4.752, 6.385, 21.14], [-7.529, 10.32, 21.14], [-0.094, 6.699, 21.189], [-7.029, 4.74, 21.161], [-9.792, 8.688, 21.133], [0.103, 3.87, 21.197], [-2.691, 7.827, 21.159], [-9.638, 5.862, 21.129], [-2.413, 5.232, 22.44], [-5.184, 9.174, 22.43], [0.357, 1.312, 22.426], [-3.299, 3.076, 23.28], [-6.115, 7.01, 23.169], [-8.871, 10.99, 23.251], [-0.091, 5.373, 23.224], [-7.031, 3.391, 23.213], [-9.799, 7.351, 23.173]]}}], "notes_on_the_results": {"notes": ["at electron barriers under 0.09 eV the Fermi level is inside r²SCAN's own conduction band, whose electrons may hold the barrier up", "the search could add or remove atoms at the chemical potentials given, as if from a reservoir, and the interface energy includes what that gained; had the two crystals been their only source, with pure elements left over, the same cells would give 1.18 J/m², or less if those elements reacted in turn"]}, "run_times": ["structure search with the learned potential PET-MAD, 2 runs (189 to 190 atoms): 1,824 to 2,107 s each on 16 vCPUs (AMD EPYC).", "r²SCAN relaxation in our DFT code, 2 runs (189 to 190 atoms): 560 to 640 s each on 16 vCPUs (AMD EPYC).", "r²SCAN single point in our DFT code (190 atoms): 171 s on 60 vCPUs (AMD EPYC).", "r²SCAN single point in our DFT code (189 atoms): 96 s on 60 vCPUs (AMD EPYC)."]}